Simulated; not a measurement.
{"formula": "CuSc5S8", "space_group": "F-43m", "property": "second-order optical susceptibility", "method": {"name": "r²SCAN perturbation theory to third order, for the electrons at low frequency with the ions held", "program": "The DFT code, with our own scripts for the figures over directions", "known_error": "In our tests on CdTe, ZnGeP₂, GaAs and ZnO, whose gaps in r²SCAN are under 1.5 eV, the largest entries were 1.2, 1.2, 1.35 and 3.2 times those measured with infrared light (ZnO's by Zu et al., arXiv:2304.14532), and a smaller entry was far rougher."}, "notes": ["The response has local fields but no excitons, and keeps r²SCAN's own gap, which is about 1.2 eV on its k-mesh, though a mesh can miss the band edges.", "d is half of χ⁽²⁾, in Voigt's notation with x, y and z along a, b and c. Symmetry, and Kleinman's at low frequency, gives the entries that aren't listed, and all change sign in the inverted crystal.", "A powder's d is Kurtz and Perry's root mean square over orientations, which ignores phase matching. The largest d is a size, without its sign.", "Copper's filled 3d levels lie too high in r²SCAN, which often makes the gap far too narrow, so the electrons' response may be several times too large.", "A direction in square brackets is a lattice vector's.", "The remaining notes are on the crystal's structure and ground state.", "r²SCAN puts Cu's and Ag's filled d levels too high, so such a compound's gap is typically 0.6 to 1.1 eV too narrow, and can close."], "structure": {"cell": {"a": 10.577}, "sites": [["Cu", "4a", 0, 0, 0], ["Sc", "4c", 0.25, 0.25, 0.25], ["Sc", "16e", 0.6304, 0.6304, 0.6304], ["S", "16e", 0.3832, 0.3832, 0.3832], ["S", "16e", 0.8715, 0.8715, 0.8715]], "relaxed_in": "r²SCAN", "starting_structure": "a calculated one from the Alexandria database"}, "values": {"powder_d_pm_per_V": 36.3, "largest_d_with_pump_and_harmonic_polarised_alike_pm_per_V": 49.6, "light_polarised_for_that_d": "along [111]", "d_pm_per_V": {"d14": 42.9}, "refractive_index": 2.704, "miller_ratio_pm_per_V": 0.144}, "ground_state": {"method": "r²SCAN", "program": "dft", "energy_above_hull_meV_per_atom": 40, "magnetic_order": "none"}, "notes_on_the_results": {"notes": ["Miller's ratio is the powder's d over the cube of the mean linear susceptibility. The run bounds its own numerical error at 0.04 pm/V in an entry of d."]}, "run_times": {"this_property": ["r²SCAN DFPT Raman tensors and χ⁽²⁾ with their ground state (14 atoms, 3×3×3 k-mesh, 4×4×4 k-mesh for the density and further k-points of its own for the field's response): 72 s on 16 vCPUs (Intel Xeon)."]}}